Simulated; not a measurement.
{"formula": "YCu2B2C", "space_group": "I4/mmm", "property": "relaxed structure and formation energy", "method": {"name": "r²SCAN", "program": "dft", "known_error": "On alloys and other crystals with few anions or none in our tests, it missed measured formation enthalpies by 0.05 eV per atom and volumes by 1.5% on average. Its competing phases and elements may have used any of our builds. Put on one zero, their energies agreed within 0.13 meV per atom in nine of ten, but about one magnetic run in fifty ended in another state."}, "notes": ["A learned potential took the relaxation's first steps, and DFT finished it. No distortion of lower symmetry was looked for, except any that an order of spins or orbitals brings, so the crystal may be unstable against one.", "The hull is built from a list of measured and predicted phases of these elements, in the same method. Most of those were relaxed by a learned potential and then loosely by DFT, which in a few left the potential's cell as it was.", "In our tests the cohesive energies of 22 transition metals missed by 0.4 eV per atom on average, and a compound carries its elements' errors in proportion.", "The states at the Fermi level are averaged over about 0.1 eV.", "Our list of phases has no other structure of this formula, so none was compared."], "structure": {"cell": {"a": 3.534, "c": 10.97}, "sites": [["Y", "2a", 0, 0, 0], ["Cu", "4d", 0, 0.5, 0.25], ["B", "4e", 0, 0, 0.3672], ["C", "2b", 0, 0, 0.5]], "relaxed_in": "r²SCAN", "before_relaxation": {"source": "a calculated one from the Alexandria database", "space_group": "I4/mmm", "cell": {"a": 3.554, "c": 10.993}, "sites": [["Y", "2a", 0, 0, 0], ["Cu", "4d", 0, 0.5, 0.25], ["B", "4e", 0, 0, 0.3673], ["C", "2b", 0, 0, 0.5]]}}, "values": {"formation_energy_eV_per_atom": -0.359, "energy_above_hull_meV_per_atom": 51, "cohesive_energy_eV_per_atom": 5.68, "band_gap_eV": 0.0, "states_at_fermi_level_per_eV_per_atom": 0.21, "unenhanced_sommerfeld_coefficient_mJ_per_K2_per_mol_of_atoms": 0.49, "density_g_per_cm3": 6.05, "volume_Å3_per_atom": 11.42, "magnetic_order": "none", "dimensions_of_bonding": 3, "is_polar": false, "nearest_neighbours_Å": {"B–C": 1.46, "Cu–B": 2.19, "Y–C": 2.5}, "neighbours": {"Y": "4 C at 2.50 Å, 8 B at 2.89 Å, 8 Cu at 3.26 Å and 4 Y at 3.53 Å", "Cu": "4 B at 2.19 Å, 4 Cu at 2.50 Å and 4 Y at 3.26 Å [CuB₄ tetrahedron]", "B": "1 C at 1.46 Å, 4 Cu at 2.19 Å and 4 Y at 2.89 Å", "C": "2 B at 1.46 Å (180° apart) and 4 Y at 2.50 Å"}, "lowest_mixture_of_other_formulas": [{"formula": "YB2C2", "space_group": "P4/mbm", "share_of_atoms": 0.417, "formation_energy_eV_per_atom": -0.537, "structure_is_from": "the Materials Project"}, {"formula": "YCu5", "space_group": "P6/mmm", "share_of_atoms": 0.25, "formation_energy_eV_per_atom": -0.194, "structure_is_from": "the Materials Project"}, {"formula": "YB4", "space_group": "P4/mbm", "share_of_atoms": 0.208, "formation_energy_eV_per_atom": -0.66, "structure_is_from": "the Materials Project"}, {"formula": "Cu", "share_of_atoms": 0.125}], "energy_above_that_mixture_meV_per_atom": 51}, "notes_on_the_results": {"notes": ["Through its 4 C, Y shares edges with 4 Y, and corners with 4 Y (Y–C–Y 180°). That count leaves out Cu and B.", "The formation energy is relative to hcp Y (ferromagnetic in r²SCAN, unlike the real metal; the moments lower that metal by about 40 meV per Y atom), fcc Cu, α-rhombohedral B and graphite.", "No lower state came from starting with parallel spins."]}, "run_times": {"relaxation_and_ground_state": ["The learned potential PET-MAD, first guess at the structure, which DFT may not use (6 atoms): 20 s on 4 vCPUs (AMD EPYC).", "r²SCAN single point, 5 runs (6 atoms): from 6 s (512 k-points, light settings) to 9 s (1,200 k-points) on 4 vCPUs (AMD EPYC), summing to 36 s.", "r²SCAN relaxation (6 atoms, 576 k-points, 6 steps): 11 s on 4 vCPUs (AMD EPYC).", "r²SCAN single point with band energies (6 atoms, 800 k-points, bands at 283 k-points): 12 s on 4 vCPUs (AMD EPYC).", "Together these used 5.3 vCPU-minutes."]}}